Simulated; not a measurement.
{"property": "hyperfine couplings of a paramagnetic defect, as ESR and ENDOR would see them", "host": "β-Si₃N₄", "formula": "Si3N4", "defect": "C on a site of Si next to C on a site of Si", "symbol": "C_Si–C_Si", "charge": -1, "spin_S": "1/2", "method": "Every coupling is calculated by DFT, and not measured, in the plane-wave PAW program VASP 6.6.1 (a patched build), with the tensors as in Szász, Hornos, Marsman and Gali (Phys. Rev. B 88, 075202). Each is under its method's name: the screened hybrid HSE06; DD-PBE0, an unscreened hybrid with a share of 1/ε∞ = 0.248 of exact exchange (with ε∞ from r²SCAN in our DFT code); the meta-GGA r²SCAN; or the GGA PBEsol. With less exact exchange a trapped carrier tends to spread further. The cell has 168 sites, on r²SCAN's lattice from our DFT code, with the Γ point alone, a cutoff of 400 eV and the PAW files C, N and Si_GW. The starting structure and the spin came from an earlier search over sites, shapes and spins, in r²SCAN and HSE06 in our DFT code. HSE06 relaxed it at that spin, aiming at forces under 0.05 eV/Å. Each method was then made self-consistent at that one structure and spin, from HSE06's orbitals. The contact term includes VASP's perturbative term for the core's polarisation at C and N, which VASP finds with a GGA's potential in every method. It leaves out the frozen core's polarisation at Si. The calculation is scalar-relativistic, with no spin–orbit coupling, and so has no g shift and no orbital term. It has no vibrations either. Nuclear spins, moments and abundances are from EasySpin's table, after Stone (IAEA INDC(NDS)-0658 and 0650).", "lab_check": "For nuclei other than transition-metal guests' own, the method passed its check against 73 measured couplings of 45 centres: HSE06's median error in a coupling's size was 7%, with 65 within 30%. DD-PBE0's was 7%, r²SCAN's 10% and PBEsol's 19%. HSE06's median error in 16 measured quadrupole couplings' sizes was 8%, and 58 of 71 centres had the point group of their source's model. Signs weren't checked, and many of the measured values were read from abstracts or from others' tables. Another 8 measured centres have no finished calculation.", "known_error": "In tests in HSE06 on a few centres, the largest coupling of the atom with the most spin changed by up to 7% in a cell twice as large (5 centres, in SiC, AlN, Si₃N₄ and HfO₂), by up to 3% with a higher cutoff and finer grids (9 centres), and by under 1% when relaxed further (10). In the first two of those tests, weaker couplings changed by up to 11% and 6%. All of those were at the Γ point. For five more centres in smaller cells of InGaZnO₄, In₂O₃ and ZnO, three of them at a mean-value point, the higher cutoff and finer grids changed none by over 4%. In narrower gaps the spin reaches further, and the errors are larger: for Se⁺ in Si, in PBEsol, 512 sites on a mesh changed the nearest Si's coupling by about 20%, and a weaker one by over a factor of two. Each PAW file was tested on a few small radicals or free ions, against all-electron X2C in PySCF in the same functional, with the coupling's operator by our own code. Each isotope below has VASP's error in a for the worst test with s-like spin, and for the worst with pure p or d spin, whose a comes from polarisation alone, where there was such a test. Those errors are percentages of the all-electron HSE06 value, and a positive one lies on the side away from zero. With p or d spin, much of r²SCAN's and PBEsol's difference from HSE06 in a is this error in the core's treatment, so b and the atoms' spins compare the functionals more fairly. The field gradients weren't tested in that way. Quadrupole couplings of B, Zn, Ga, Ge and In may be somewhat off. Searching 61 defects again, with three times the random moves, found a lower state at 7 of their 183 stable charges (4%).", "definitions": "Couplings are for H = S·A·I, with the state's whole spin S, and include the sign of the isotope's magnetic moment. The isotropic part a is the contact term. The axial part b is half of the dipolar principal value of largest size, so an axial tensor has a + 2b along its axis and a − b across it. At g = 2, 28.0 MHz splits a line by 1 mT. Vzz is the electric field gradient's principal value of largest size, and η is |Vxx − Vyy|/|Vzz|. In the methods other than HSE06, b and Vzz are from the principal values whose axes lie nearest to HSE06's. An atom's spin is the net spin, in electrons, of all the space that is nearer to it than to any other atom, so a vacancy's is shared among its neighbours. The parts by angular momentum are those within its PAW sphere, which misses much of a diffuse orbital and can take in some of a neighbour's. Places are in Å from the defect's middle. They and the axes are in the Cartesian frame of the primitive cell below. A small v is a vacancy.", "notes": ["In the search this charge was never the lowest, at any Fermi level in the gap, so it would be seen only out of equilibrium, as after light or irradiation."], "structure_in_HSE06": {"in_words": "One C lies 0.41 Å from a 4-fold site of Si, with 3 N at 1.45 to 1.47 Å. One C lies 0.62 Å from a 4-fold site of Si, with 3 N at 1.29 to 1.47 Å. Those two atoms are 3.67 Å apart.", "atoms_as_element_x_y_z_spin": ["C -0.07 -1.43 -1.15 0.65", "C 0.07 1.43 1.15 0.03", "N 0.19 0.15 1.02 0.01", "N 1.21 2.16 0.78 0.01", "N 1.15 -2.17 -0.91 0.08", "N -0.08 -0.41 -2.19 0.03", "N -1.32 -2.17 -0.90 0.04", "N -0.92 1.98 2.09 0.00", "N -1.15 1.98 -0.87 0.00"]}, "spin_on_all_atoms_by_element": {"HSE06": {"C": 0.68, "N": 0.2, "Si": 0.12}, "DD-PBE0": {"C": 0.68, "N": 0.2, "Si": 0.12}, "r²SCAN": {"C": 0.69, "N": 0.19, "Si": 0.12}, "PBEsol": {"C": 0.59, "N": 0.26, "Si": 0.14}}, "isotopes": {"¹³C": {"I": "1/2", "γ/2π_MHz/T": 10.708, "natural_abundance_percent": 1.07, "tests_on_radicals": {"with s-like spin": {"all_electron_a_in_HSE06_MHz": 288, "VASP's_error_percent": {"HSE06": 1, "r²SCAN": 9, "PBEsol": 5}}, "with pure p spin": {"all_electron_a_in_HSE06_MHz": 83.2, "VASP's_error_percent": {"HSE06": 5, "r²SCAN": 40, "PBEsol": 19}}, "VASP's_error_in_b_in_HSE06_percent": 3}}, "²⁹Si": {"I": "1/2", "γ/2π_MHz/T": -8.465, "natural_abundance_percent": 4.6832, "tests_on_radicals": {"with s-like spin": {"all_electron_a_in_HSE06_MHz": -416, "VASP's_error_percent": {"HSE06": 1, "r²SCAN": -5, "PBEsol": 2}}, "with pure p spin": {"all_electron_a_in_HSE06_MHz": -145, "VASP's_error_percent": {"HSE06": 3, "r²SCAN": -15, "PBEsol": 8}}, "VASP's_error_in_b_in_HSE06_percent": -1}}, "¹⁴N": {"I": "1", "γ/2π_MHz/T": 3.078, "Q_barn": 0.02044, "natural_abundance_percent": 99.632, "tests_on_radicals": {"with s-like spin": {"all_electron_a_in_HSE06_MHz": 127, "VASP's_error_percent": {"HSE06": 2, "r²SCAN": 13, "PBEsol": 5}}, "with pure p spin": {"all_electron_a_in_HSE06_MHz": 26.2, "VASP's_error_percent": {"HSE06": 6, "r²SCAN": 67, "PBEsol": 22}}, "VASP's_error_in_b_in_HSE06_percent": 3}}}, "about_the_shells": "No symmetry was imposed on the runs. The approximate point group has those of the crystal's operations that keep the nearby atoms within 0.07 Å (0.2 Å in a flexible network, if its bonds match), and the main spins and their couplings within 15%, in HSE06 or on a mesh if one was run. Spins and tensors are averaged over it, since the supercell and its k-point often have less symmetry than the defect. Where they split like nuclei by more than that, the group found is too low. A shell is the nuclei of one element that lie about as far from the defect's middle and whose principal values match within about 5% of the largest, by symmetry or by chance. Its values are their mean, and its place, neighbours and axis are those of one of them. Only the defect's own atoms, those with the most spin and the most strongly coupled are given, and none that lies nearly as close to the defect's image in the next cell. The values are for one frozen structure, whose spin can be gathered on fewer atoms than ESR finds. A real centre that hops or tunnels between like distortions shows their average, and one on another of the host's sites may differ.", "approximate_point_group": "C1", "shells": [{"nucleus": "¹³C", "count": 1, "role": "the defect's own and the one with the most spin in HSE06", "place_Å": "-0.07 -1.43 -1.15", "neighbours": "3 N at 1.45 to 1.47 Å", "spin_on_each_atom": {"HSE06": 0.649, "DD-PBE0": 0.65, "r²SCAN": 0.654, "PBEsol": 0.56}, "spin_in_its_sphere_in_HSE06": {"s": 0.048, "p": 0.385}, "isotropic_a_MHz": {"HSE06": 257, "DD-PBE0": 256, "r²SCAN": 309, "PBEsol": 196}, "core's_part_of_a_in_HSE06_MHz": -85.7, "axial_b_MHz": {"HSE06": 73.8, "DD-PBE0": 74.0, "r²SCAN": 77.1, "PBEsol": 63.5}, "principal_values_in_HSE06_MHz": [404, 183, 183], "axis_of_b_in_HSE06": "0.01 0.60 0.80"}, {"nucleus": "¹³C", "count": 1, "role": "the defect's own", "place_Å": "0.07 1.43 1.15", "from_the_nearest_atom_with_the_most_spin_Å": 3.67, "neighbours": "3 N at 1.29 to 1.47 Å", "spin_on_each_atom": {"HSE06": 0.027, "DD-PBE0": 0.027, "r²SCAN": 0.034, "PBEsol": 0.036}, "spin_in_its_sphere_in_HSE06": {"s": 0.001, "p": 0.018}, "isotropic_a_MHz": {"HSE06": 3.98, "DD-PBE0": 3.96, "r²SCAN": 9.54, "PBEsol": 3.8}, "core's_part_of_a_in_HSE06_MHz": -4.14, "axial_b_MHz": {"HSE06": 3.26, "DD-PBE0": 3.25, "r²SCAN": 4.42, "PBEsol": 4.5}, "principal_values_in_HSE06_MHz": [10.5, 1.21, 0.21], "axis_of_b_in_HSE06": "0.48 -0.30 0.82"}, {"nucleus": "²⁹Si", "count": 1, "place_Å": "-0.06 -1.23 -3.72", "from_the_nearest_atom_with_the_most_spin_Å": 2.58, "neighbours": "4 N at 1.72 to 1.74 Å", "spin_on_each_atom": {"HSE06": 0.03, "DD-PBE0": 0.03, "r²SCAN": 0.031, "PBEsol": 0.033}, "spin_in_its_sphere_in_HSE06": {"s": 0.009, "p": 0.011, "d": 0.005}, "isotropic_a_MHz": {"HSE06": -81.0, "DD-PBE0": -81.0, "r²SCAN": -86.2, "PBEsol": -85.1}, "axial_b_MHz": {"HSE06": -4.39, "DD-PBE0": -4.4, "r²SCAN": -4.52, "PBEsol": -4.29}, "principal_values_in_HSE06_MHz": [-89.8, -76.7, -76.4], "axis_of_b_in_HSE06": "-0.06 0.83 0.56"}, {"nucleus": "²⁹Si", "count": 1, "place_Å": "-2.25 -2.70 -2.29", "from_the_nearest_atom_with_the_most_spin_Å": 2.77, "neighbours": "4 N at 1.72 to 1.76 Å", "spin_on_each_atom": {"HSE06": 0.018, "DD-PBE0": 0.018, "r²SCAN": 0.018, "PBEsol": 0.018}, "spin_in_its_sphere_in_HSE06": {"s": 0.006, "p": 0.008, "d": 0.003}, "isotropic_a_MHz": {"HSE06": -53.8, "DD-PBE0": -53.9, "r²SCAN": -56.2, "PBEsol": -54.3}, "axial_b_MHz": {"HSE06": -3.3, "DD-PBE0": -3.31, "r²SCAN": -3.35, "PBEsol": -3.12}, "principal_values_in_HSE06_MHz": [-60.4, -50.7, -50.3], "axis_of_b_in_HSE06": "0.59 0.02 0.80"}, {"nucleus": "²⁹Si", "count": 1, "place_Å": "-0.32 1.37 -2.13", "from_the_nearest_atom_with_the_most_spin_Å": 2.98, "neighbours": "4 N at 1.63 to 1.80 Å", "spin_on_each_atom": {"HSE06": 0.013, "DD-PBE0": 0.013, "r²SCAN": 0.014, "PBEsol": 0.014}, "spin_in_its_sphere_in_HSE06": {"s": 0.005, "p": 0.006, "d": 0.002}, "isotropic_a_MHz": {"HSE06": -46.3, "DD-PBE0": -46.4, "r²SCAN": -48.8, "PBEsol": -52.8}, "axial_b_MHz": {"HSE06": -2.67, "DD-PBE0": -2.69, "r²SCAN": -2.63, "PBEsol": -2.55}, "principal_values_in_HSE06_MHz": [-51.6, -43.6, -43.6], "axis_of_b_in_HSE06": "-0.19 0.97 -0.15"}, {"nucleus": "²⁹Si", "count": 1, "place_Å": "-2.18 -2.64 0.59", "from_the_nearest_atom_with_the_most_spin_Å": 2.99, "neighbours": "4 N at 1.73 to 1.78 Å", "spin_on_each_atom": {"HSE06": 0.014, "DD-PBE0": 0.014, "r²SCAN": 0.015, "PBEsol": 0.016}, "spin_in_its_sphere_in_HSE06": {"s": 0.004, "p": 0.006, "d": 0.002}, "isotropic_a_MHz": {"HSE06": -41.1, "DD-PBE0": -41.2, "r²SCAN": -43.1, "PBEsol": -46.8}, "axial_b_MHz": {"HSE06": -2.69, "DD-PBE0": -2.7, "r²SCAN": -2.73, "PBEsol": -2.72}, "principal_values_in_HSE06_MHz": [-46.5, -38.6, -38.3], "axis_of_b_in_HSE06": "0.49 0.65 -0.58"}, {"nucleus": "¹⁴N", "count": 1, "place_Å": "1.15 -2.17 -0.91", "from_the_nearest_atom_with_the_most_spin_Å": 1.45, "neighbours": "1 C at 1.45 Å and 2 Si at 1.75 to 1.77 Å", "spin_on_each_atom": {"HSE06": 0.077, "DD-PBE0": 0.077, "r²SCAN": 0.07, "PBEsol": 0.09}, "spin_in_its_sphere_in_HSE06": {"s": 0.001, "p": 0.034}, "isotropic_a_MHz": {"HSE06": 3.41, "DD-PBE0": 3.3, "r²SCAN": 6.35, "PBEsol": 2.92}, "core's_part_of_a_in_HSE06_MHz": -3.07, "axial_b_MHz": {"HSE06": 4.18, "DD-PBE0": 4.18, "r²SCAN": 3.97, "PBEsol": 4.36}, "principal_values_in_HSE06_MHz": [11.8, -0.88, -0.65], "axis_of_b_in_HSE06": "-0.23 0.38 0.90", "quadrupole_coupling_eQVzz/h_MHz": {"HSE06": -3.36, "DD-PBE0": -3.37, "r²SCAN": -3.41, "PBEsol": -3.0}, "η_in_HSE06": 0.89}, {"nucleus": "¹⁴N", "count": 1, "place_Å": "-1.32 -2.17 -0.90", "from_the_nearest_atom_with_the_most_spin_Å": 1.47, "neighbours": "1 C at 1.47 Å and 2 Si at 1.76 to 1.78 Å", "spin_on_each_atom": {"HSE06": 0.04, "DD-PBE0": 0.04, "r²SCAN": 0.036, "PBEsol": 0.049}, "spin_in_its_sphere_in_HSE06": {"s": -0.001, "p": 0.011}, "isotropic_a_MHz": {"HSE06": -2.82, "DD-PBE0": -2.9, "r²SCAN": 0.03, "PBEsol": -2.17}, "core's_part_of_a_in_HSE06_MHz": -1.19, "axial_b_MHz": {"HSE06": 2.29, "DD-PBE0": 2.29, "r²SCAN": 2.28, "PBEsol": 2.39}, "principal_values_in_HSE06_MHz": [-5.25, -4.97, 1.76], "axis_of_b_in_HSE06": "-0.07 0.88 0.46", "quadrupole_coupling_eQVzz/h_MHz": {"HSE06": -3.91, "DD-PBE0": -3.92, "r²SCAN": -3.89, "PBEsol": -3.64}, "η_in_HSE06": 0.67}], "agreement_between_methods": {"about": "Each is against HSE06. The overlap is 1 − Σ|s − s′|/Σ(|s| + |s′|) over all atoms, and is 1 where their spins are the same. The counts and the mean are over the shells above that have a principal value of 5 MHz or more in HSE06, and the mean is of the changes' sizes, in the principal value whose axis lies nearest to that of HSE06's largest. DD-PBE0 has nearly HSE06's share of exact exchange in this host, so their agreement is little test.", "DD-PBE0": {"overlap_of_the_atoms'_spins": 1.0, "shells_with_the_same_sign_of_a": "8 of 8", "same_strongest_shell": true, "mean_change_in_the_largest_principal_value_percent": 0}, "r²SCAN": {"overlap_of_the_atoms'_spins": 0.98, "shells_with_the_same_sign_of_a": "7 of 8", "same_strongest_shell": true, "mean_change_in_the_largest_principal_value_percent": 23}, "PBEsol": {"overlap_of_the_atoms'_spins": 0.91, "shells_with_the_same_sign_of_a": "8 of 8", "same_strongest_shell": true, "mean_change_in_the_largest_principal_value_percent": 10}}, "host_crystal": {"space_group": "P6_3/m", "primitive_cell_Å": ["0.0000 0.0000 -2.9061", "3.8027 -6.5865 0.0000", "-7.6055 0.0000 0.0000"], "supercell_matrix": [[0, 2, 1], [0, 1, -1], [-4, -1, 0]], "nearest_image_Å": 13.2}, "run_times": ["a rough start in PBEsol or PBEsol+U, an HSE06 relaxation, and the couplings in HSE06 and then in the three other methods, in VASP (168 atoms): 5,442 s on 16 vCPUs (AMD EPYC)."]}